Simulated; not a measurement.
{"formula": "Hf3Nb3Al2", "space_group": "Pmmm", "property": "optical response and colour of a metal", "method": {"name": "r²SCAN", "program": "dft", "known_error": "In our tests on 21 metals, its reflectance near 633 nm missed the measured one by 4 percentage points in the median, but by 19 to 28 in copper, TiN and AuAl₂, and in an earlier test by 38 in VN."}, "notes": ["The spectrum is that of independent particles, without local fields or spin–orbit coupling. The free electrons' damping isn't calculated, but taken as 0.1 eV. The transitions between bands are smeared by 0.1 eV, and their lifetimes, which would smooth peaks and dips, are left out.", "A reflectance is a flat surface's at normal incidence, and the colour is that of its mirror reflection in daylight. They and ε are means over polarisations. The film is free-standing and has that mean ε, and the sunlight is AM1.5G. The sphere is far smaller than the wavelength, and a value for a range is a mean over photon energy.", "The lowest plasmon is taken as the first energy at which ε₁ rises through zero with an ε₂ under 2, or under 5 if that zero is sharp. The strongest peak of energy loss can lie far higher. Over 8 eV ε₁ often grazes zero, so the plasmon can be many eV wide, and another zero could have counted. Its energy hasn't been tested against measurement."], "values": {"unscreened_plasma_energy_of_free_electrons_eV": 3.52, "least_unscreened_plasma_energy_over_polarisations_eV": 2.98, "polarisation_of_plasmon_and_onset": "along c", "lowest_plasmon_eV": 17.51, "interband_onset_eV": null, "reflectance_percent": {"450 nm": 55, "550 nm": 56, "633 nm": 57, "650 nm": 57}, "permittivity_at_633_nm": {"ε1": 1.4, "ε2": 26}, "interband_ε2": {"0.5 eV": 68, "0.75 eV": 50, "1 eV": 36, "1.25 eV": 33, "1.5 eV": 31, "2 eV": 25, "3 eV": 19, "5 eV": 8.0}, "colour_CIELAB": {"L*": 80, "a*": 0, "b*": 1, "C*": 1}, "sunlight_absorbed_by_an_opaque_piece_percent": 40, "daylight_through_a_10_nm_film_percent": 18, "width_of_hyperbolic_range_eV": 0.0, "absorption_of_a_small_sphere_in_water_um2_per_um3": {"400 to 700 nm": 12, "700 to 1350 nm": 4.4}, "mean_interband_ε2_from_800_to_2500_nm": 41}, "structure": {"cell": {"a": 4.344, "b": 4.614, "c": 7.498}, "sites": [["Hf", "1a", 0, 0, 0], ["Hf", "1c", 0, 0, 0.5], ["Hf", "1f", 0.5, 0.5, 0], ["Nb", "1h", 0.5, 0.5, 0.5], ["Nb", "2r", 0, 0.5, 0.257], ["Al", "2s", 0.5, 0, 0.254]], "relaxed_in": "r²SCAN", "starting_structure": "a calculated one from the Alexandria database"}, "ground_state": {"method": "r²SCAN", "program": "dft", "energy_above_hull_meV_per_atom": 52, "magnetic_order": "none"}, "notes_on_the_results": {"notes": ["The free electrons' plasma energy is 3.52 eV (3.5 along a, 3.0 along b and 4.0 along c). The plasmon is given for light polarised along c, where the crystal conducts best. That polarisation's ε₁ first rises through zero at 1.37 eV, but with an ε₂ of 30 that is too damped to count as a plasmon. The lowest zero that is sharp, or has little loss, is the plasmon at 17.51 eV.", "For light polarised along c, the ε₂ of the transitions between bands is already over 1 at 0.3 eV, the lowest energy that is looked at, so no onset is given. A clear window, in which it stays under 1 just above the plasmon, is looked for only where the plasmon lies under 5 eV.", "At 633 nm, by axis, ε is 0.78 + 28i along a, 5.8 + 23i along b and −2.5 + 26i along c. Depending on the polarisation, it reflects 58% along a, 53% along b and 60% along c, a contrast of 7 points.", "The absorption of a small sphere of it in water has no strong, clear peak between 0.5 and 5 eV, but rises to 67 μm² per μm³ by 5 eV. The sphere's plasmon needs ε₁ near −3.5 and a small ε₂.", "From 1.84 eV to 2.51 eV, ε₁ is negative for one polarisation and positive for another, and that is the widest of several such stretches. But to count as hyperbolic it has to be larger in size than ε₂ in both, and no such range is 0.05 eV wide. Within that stretch it comes nearest at 2.32 eV, where ε is 2.6 + 25i along a, 5.9 + 27i along b and −3.6 + 20i along c."]}, "run_times": {"this_property": ["r²SCAN single point with independent-particle optics (8 atoms, 392 k-points, 196-point k-mesh for the optics, 138 bands, k·p interpolation between the k-points): 1.8 min on 4 vCPUs (AMD EPYC)."]}}